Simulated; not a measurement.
{"formula": "LiAsSe2", "space_group": "Cc", "property": "point defect", "of": {"defect": "Sn on As's site"}, "method": {"name": "DD-RSH-CAM supercell at one k-point, with the atoms held where r²SCAN left them after a search in PBEsol, and corrected for its size", "program": "VASP 6.6.1, with our DFT code for the band gap and the permittivities, our DFT code for the step to the valence-band top, and pydefect 0.10.1 for the correction", "known_error": "Seventeen donors' levels were 0.19 eV from measured ones on average, but the six deeper than 0.1 eV were 0.4 off and the worst 1.7. Any check of this hybrid's levels against measurement, here or in the notes, used r²SCAN's step from the supercell's highest filled level to the valence-band top. None was repeated with the hybrid's own step, which is used here. That step is calculated in our DFT code, and is taken to be the same in VASP."}, "notes": ["Charges from +1 to −1 were calculated, in a supercell of 48 atoms whose images lie 10.7 Å apart. There, at one mean-value k-point, away from Γ, VASP relaxed nine defect structures with PBEsol, and then, with r²SCAN, the best at each charge that the defect held. A relaxation stops, often at its first step in the second functional, once it is predicted to gain under 4 meV more in the first or 8 meV in the second, and that gain is counted. One that runs out of steps may have up to 50 meV left. The size correction (after Kumagai and Oba) uses a static permittivity of 10.9 to 18.7 by axis.", "Only the nearest neighbours are listed, so longer bonds may be left out."], "caution": "The crystal's structure or ground state is in some doubt; see the notes after the results.", "values": {"host_band_gap_eV": 1.39, "stable_charges": [0, -1], "transition_levels": [{"charges": "0/-1", "above_valence_band_eV": 0.82, "below_conduction_band_eV": 0.57}]}, "structure": {"cell": {"a": 12.48, "b": 5.612, "c": 5.637, "beta": 112.72}, "sites": [["Li", "4a", 0, 0.2323, 0], ["As", "4a", 0.2155, 0.283, 0.6711], ["Se", "4a", 0.0136, 0.2634, 0.5193], ["Se", "4a", 0.2574, 0.2869, 0.2768]], "relaxed_in": "r²SCAN", "starting_structure": "a measured one from the Crystallography Open Database"}, "ground_state": {"method": "r²SCAN", "program": "our DFT code", "energy_above_hull_meV_per_atom": 0, "magnetic_order": "none"}, "notes_on_the_results": {"notes": ["VASP then ran DD-RSH-CAM on two of the defect's structures and on the perfect cell, with the atoms held. Those are the states that were stable in r²SCAN or might become so, and the hybrid hasn't tested any other charge. The valence-band top is the perfect cell's highest level, moved by DD-RSH-CAM's own step from its k-point to the true top, and the gap of 1.4 eV is DD-RSH-CAM's by our DFT code. The step from the perfect cell's highest filled level to the valence-band top is 0.14 eV, by two DD-RSH-CAM runs in our DFT code on r²SCAN's structures: the perfect supercell at its one k-point, and the crystal's own cell on a k-mesh. Having only one k-point shifts that level, usually downwards through the exact exchange, and counting the step from it cancels that error. DD-RSH-CAM's share of exact exchange falls from 100% at short range to 11% at long range, which is the inverse of the crystal's electronic permittivity, and is half way between at 0.4 Å.", "As the Fermi level rises through the gap, the defect's charge goes from 0 to −1. (0/−1) lies 0.82 eV above the valence-band top and 0.57 eV below the conduction-band bottom. No positive state was found to be stable in the gap.", "Counting from the valence-band top, the study from r²SCAN's energies, in HSE06's gap of 1.3 eV, has (0/−1) at 0.70 eV. That puts (0/−1) 0.59 eV below HSE06's conduction-band bottom.", "At a charge of −1, it has 5 Se at 2.57 to 3.07 Å, where As had 4 Se at 2.33 to 3.26 Å. At a charge of 0, with one unpaired electron and 41% of the atoms' spin on one Sn and one Se, it has 4 Se at 2.52 to 3.05 Å, where As had 3 Se at 2.33 to 2.49 Å.", "The remaining notes are on the crystal's structure and ground state.", "Learned potentials relaxed some other structures of this formula and put them higher, and DFT didn't calculate them, so one may still be lower.", "At its size, the gap in r²SCAN is typically 20 to 40% too narrow, by our tests, and can be under half the real one."]}, "run_times": {"this_property": ["Our DFT code, r²SCAN DFPT permittivity and Born charges with their ground state (8 atoms, 128 k-points, 432-point k-mesh for the density and further k-points of its own for the field's response): 2.6 min on 16 vCPUs (AMD EPYC).", "Our DFT code, RPA@r²SCAN dielectric matrix at one q-point with its ground state (8 atoms, 4 k-points, 759 empty bands, 150 eV screening cutoff): 12 s on 16 vCPUs (AMD EPYC).", "Our DFT code, DD-RSH-CAM single point (8 atoms, 100 k-points): 98 s on 16 vCPUs (AMD EPYC).", "Our DFT code, DD-RSH-CAM's screened stand-in single point with band energies (8 atoms, 100 k-points, bands at 3 k-points): 2.2 min on 16 vCPUs (AMD EPYC).", "Our DFT code, r²SCAN single point (8 atoms, 48 k-points): 11 s on 4 vCPUs (AMD EPYC).", "Our DFT code, HSE06 single point with band energies (8 atoms, 100 k-points, bands at 3 k-points): 2.2 min on 16 vCPUs (AMD EPYC).", "Our DFT code, r²SCAN single point with band energies (8 atoms, 5×5×5 k-mesh, bands at 4 k-points): 14 s on 4 vCPUs (AMD EPYC).", "Our DFT code, r²SCAN DFPT Γ-point phonons, permittivity and Born charges with their ground state (8 atoms, 128 k-points, 432-point k-mesh for the density and further k-points of its own for the field's response): 2.6 min on 16 vCPUs (AMD EPYC).", "pydefect, finite-size charge corrections, 10 runs: 3 to 4 s each on 4 vCPUs (AMD EPYC), summing to 37 s.", "Our DFT code, DD-RSH-CAM single point of the perfect supercell for the step to the valence-band top (48 atoms, 1 k-point): 16 s on 16 vCPUs (Intel Xeon).", "Our DFT code, DD-RSH-CAM single point with band edges for the step to the valence-band top (8 atoms, 125 k-points): 24 s on 16 vCPUs (Intel Xeon).", "Its runs, timed or not, include those on the perfect crystal, and the semilocal search for the defect's structures."]}}